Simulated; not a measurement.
{"formula": "Ca2CuN2", "space_group": "I4/mmm", "property": "band gap", "method": {"name": "HSE06, without phonons or spin–orbit coupling", "program": "dft", "known_error": "In our tests HSE06 and r²SCAN disagreed on which magnets are half-metals, as on Co₂MnSi and Co₂FeSi, and we have no test of one spin's gap against measurement."}, "notes": ["HSE06 exaggerates a metal's splitting of the spins, and can make a half-metal of one that really has no such gap, or no moments.", "The calculation keeps the crystal's symmetry, so it could miss a gap that needs orbitals or charges to order, or atoms to pair.", "The remaining notes are on the crystal's structure and ground state.", "r²SCAN can give a metal moments that are too large, or that the real one lacks, and can choose the wrong order."], "caution": "The crystal's structure or ground state is in some doubt; see the notes after the results.", "values": {"band_gap_eV": 0.0, "gap_of_one_spin_eV": 2.46, "sizes_of_the_largest_moments_within_atomic_spheres_μB": {"N": 0.31, "Cu": 0.25}}, "structure": {"cell": {"a": 3.542, "c": 12.278}, "sites": [["Ca", "4e", 0, 0, 0.3436], ["Cu", "2a", 0, 0, 0], ["N", "4e", 0, 0, 0.1459]], "relaxed_in": "r²SCAN", "starting_structure": "a calculated one from the Alexandria database"}, "ground_state": {"method": "r²SCAN", "program": "dft", "energy_above_hull_meV_per_atom": 31, "band_gap_eV": 0.0, "magnetic_order": "ferromagnetic", "kind_of_order_is_decided_in_this_method": false}, "notes_on_the_results": {"notes": ["It is a half-metal in HSE06: the majority spin has a gap of 2.46 eV, with the Fermi level about 0.5 eV above the gap's lower edge.", "In r²SCAN it isn't a half-metal.", "The remaining notes are on the crystal's structure and ground state.", "The magnetic order is undecided, since the lowest states are too close to rank with confidence."]}, "run_times": {"this_property": ["HSE06 single point with band energies (5 atoms, 243 k-points, bands at 7 k-points, spin-polarised): 21 s on 16 vCPUs (AMD EPYC).", "PBEsol+U single point (5 atoms, 32 k-points, spin-polarised): 4 s on 4 vCPUs (AMD EPYC).", "HSE06 single point (5 atoms, 243 k-points, spin-polarised): 28 s on 16 vCPUs (AMD EPYC).", "Together these used 13 vCPU-minutes."]}}